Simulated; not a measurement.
{"formula": "Y2AgAuS4", "space_group": "P-6m2", "property": "lattice thermal conductivity", "of": {"temperature_K": 300}, "method": {"name": "harmonic phonons by finite displacements in r²SCAN+rVV10", "program": "Our DFT code for the forces and phonopy 4.13 for the interpolation, with our own scripts for the force constants and sums", "known_error": "In our tests of r²SCAN, 11 of 136 crystals with a measured structure had an imaginary mode, and in 7 crystals whose lowest mode was at 20i to 73i cm⁻¹, VASP's lay within 9 cm⁻¹ of it."}, "notes": ["The values leave out spin–orbit coupling.", "The remaining notes are on the crystal's structure and ground state.", "r²SCAN+rVV10 puts Cu's and Ag's filled d levels too high, so such a compound's gap is typically 0.6 to 1.1 eV too narrow, and can close.", "With spin–orbit coupling a gap in r²SCAN+rVV10 is usually too narrow, so it needn't be nearer the real one than the gap without."], "caution": "Some of these results are doubtful; see the notes after them.", "structure": {"cell": {"a": 4.046, "c": 14.884}, "sites": [["Ag", "1a", 0, 0, 0], ["Y", "2h", "1/3", "2/3", 0.2523], ["Au", "1f", "2/3", "1/3", 0.5], ["S", "2g", 0, 0, 0.157], ["S", "2i", "2/3", "1/3", 0.3469]], "relaxed_in": "r²SCAN+rVV10", "starting_structure": "a calculated one from the Open Quantum Materials Database"}, "values": {"conductivity_W_per_m_K": null}, "ground_state": {"method": "r²SCAN+rVV10", "program": "our DFT code", "energy_above_hull_meV_per_atom": 85, "magnetic_order": "none"}, "notes_on_the_results": {"notes": ["No conductivity was calculated, since the Boltzmann equation needs every phonon to be real.", "There are imaginary modes at 2 of the 4 wavevectors that were calculated. The lowest calculated mode is 14i cm⁻¹ at Γ. It has 58% of its kinetic energy on Y and 42% on S, and moves the atoms mostly perpendicular to c. So the crystal would probably distort at 0 K, unless zero-point motion prevents it. Heat can make such a structure stable, which harmonic phonons can't show."]}, "run_times": {"this_property": ["Our DFT code, r²SCAN+rVV10 single point (8 atoms, 256 k-points): 16 s on 4 vCPUs (AMD EPYC).", "Our DFT code, r²SCAN+rVV10 single point, 30 runs: from 12 s (8 atoms, 256 k-points) to 30 s (16 atoms, 128 k-points) on 16 vCPUs (AMD EPYC), summing to 10 min.", "Our DFT code, r²SCAN DFPT permittivity and Born charges with their ground state (8 atoms, 98 k-points, further k-points of its own for the field's response): 21 s on 16 vCPUs (AMD EPYC).", "phonopy, phonon spectrum and thermal properties from given force constants (8 atoms): 2 s on 4 vCPUs (AMD EPYC).", "phonopy, phonon density of states from given force constants (8 atoms): 2 s on 4 vCPUs (AMD EPYC).", "Together these used 2.8 vCPU-hours."]}}